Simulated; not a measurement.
{"formula": "Mg5VO6", "space_group": "C2/m", "property": "electric field gradients and quadrupole couplings", "method": {"name": "r²SCAN+U (U = 1 eV on V)", "program": "dft", "known_error": "In our tests on 74 crystals, none a known magnet or with a U, 83 quadrupole couplings lay typically 10% from the measured ones, but small ones can be far off, and in four salts with nearly degenerate d orbitals Fe's Mössbauer splittings were mostly 1.6 to 3 times too large."}, "notes": ["The gradients are for atoms at rest. Vzz is the tensor's principal value of largest size. A coupling is the size of eQVzz/h, for the isotope's tabulated quadrupole moment Q (Stone, IAEA, INDC(NDS)-0833, 2021). A site's number counts its element's sites in the structure's order.", "The gradients are those of the magnetic state, whose order, uneven filling of the orbitals or slight distortion can give a site a gradient or an asymmetry that the structure's symmetry forbids. Where it makes a site's atoms differ, the largest is given. An NQR line leaves out the hyperfine field of that order, which would split it.", "The remaining notes are on the crystal's structure and ground state.", "In our tests on oxides, the gap in r²SCAN with a U missed measured ones by 0.5 eV on average, and was about as often too wide as too narrow.", "r²SCAN+U can choose the wrong magnetic order, or give one to a crystal that really has none."], "caution": "The crystal's structure or ground state is in some doubt; see the notes after the results.", "structure": {"cell": {"a": 5.18, "b": 8.975, "c": 5.178, "beta": 109.46}, "sites": [["Mg", "2a", 0, 0, 0], ["Mg", "4g", 0, 0.3336, 0], ["Mg", "4h", 0, 0.1669, 0.5], ["V", "2d", 0, 0.5, 0.5], ["O", "4i", 0.2454, 0, 0.755], ["O", "8j", 0.2457, 0.1698, 0.2471]], "relaxed_in": "r²SCAN+U (U = 1 eV on V)", "starting_structure": "a calculated one from the Alexandria database"}, "values": {"sites": {"Mg1": {"Vzz_1e21_V_per_m2": -0.46, "asymmetry": 0.62, "isotope": "25Mg", "quadrupole_coupling_size_MHz": 2.19, "highest_NQR_line_MHz": 0.618}, "Mg2": {"Vzz_1e21_V_per_m2": 0.25, "asymmetry": 0.17, "isotope": "25Mg", "quadrupole_coupling_size_MHz": 1.2, "highest_NQR_line_MHz": 0.359}, "Mg3": {"Vzz_1e21_V_per_m2": -0.147, "asymmetry": 0.5, "isotope": "25Mg", "quadrupole_coupling_size_MHz": 0.709, "highest_NQR_line_MHz": 0.204}, "V": {"Vzz_1e21_V_per_m2": 0.24, "asymmetry": 0.25, "Vzz_axis": "towards a neighbouring O", "isotope": "51V", "quadrupole_coupling_size_MHz": 0.303, "highest_NQR_line_MHz": 0.065}, "O1": {"Vzz_1e21_V_per_m2": 1.04, "asymmetry": 0.39, "isotope": "17O", "quadrupole_coupling_size_MHz": 0.645, "highest_NQR_line_MHz": 0.188}, "O2": {"Vzz_1e21_V_per_m2": 1.1, "asymmetry": 0.12, "isotope": "17O", "quadrupole_coupling_size_MHz": 0.684, "highest_NQR_line_MHz": 0.204}}}, "ground_state": {"method": "r²SCAN+U", "program": "dft", "energy_above_hull_meV_per_atom": 10, "magnetic_order": "antiferromagnetic"}, "notes_on_the_results": {"notes": ["By Löwdin's projections, V's d orbitals hold 3.71 electrons, and dxy + dx²−y² − (dxz + dyz)/2 − dz² is 0.00, with z along the axis of Vzz. These counts move charge from anions to cations, so they compare only between sites with like neighbours, and to about 0.03 electron. A positive imbalance makes Vzz more positive, but uneven p orbitals, which aren't counted, often outweigh it.", "The remaining notes are on the crystal's structure and ground state.", "The lowest calculated mixture of competing phases rests on the fitted energy of V, with which that metal's compounds are usually off by 0.1 eV for each of its atoms, and seldom by over 0.3. Alloys and other metal-rich compounds of V are left out in r²SCAN+U, and one of them might lower the mixture."]}, "run_times": {"this_property": ["r²SCAN+U single point with electric field gradients (24 atoms, 216 k-points, spin-polarised): 18 s on 16 vCPUs (AMD EPYC).", "r²SCAN+U single point (24 atoms, 216 k-points, spin-polarised): 23 s on 16 vCPUs (AMD EPYC).", "Together these used 11 vCPU-minutes."]}}